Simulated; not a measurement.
{"formula": "CaGeO3", "space_group": "P-1", "property": "point defect", "of": {"defect": "interstitial O"}, "method": {"name": "HSE06 supercell at one k-point, with the atoms held where r²SCAN left them after a search in PBEsol, and corrected for its size", "program": "VASP 6.6.1, with our DFT code for the band gap and the permittivities, and pydefect 0.10.1 for the correction"}, "notes": ["Charges from +2 to −2 were calculated, in a supercell of 90 atoms whose images lie 10.7 Å apart. There, at one mean-value k-point, away from Γ, VASP relaxed 16 defect structures with PBEsol, and then, with r²SCAN, the best at each charge that the defect held. A relaxation stops, often at its first step in the second functional, once it is predicted to gain under 4 meV more in the first or 8 meV in the second, and that gain is counted. One that runs out of steps may have up to 50 meV left. The size correction (after Kumagai and Oba) uses a static permittivity of 8.3 to 14.5 by axis.", "Each charge's spin was chosen at a k-point that splits degenerate levels, and in PBEsol unless another came close there, so a higher one may be the true one. Only its likeliest places were calculated, so a lower one may have been missed. Only the nearest neighbours are listed, so longer bonds may be left out.", "The remaining notes are on the crystal's structure and ground state.", "A crystal with this formula and space group has been made, but this one began from another, predicted structure, and needn't have the same arrangement of atoms.", "The gap in r²SCAN is typically 20 to 30% too narrow, by our tests."], "caution": "Some of these results are doubtful; see the notes after them.", "structure": {"cell": {"a": 6.835, "b": 6.846, "c": 9.399, "alpha": 84.84, "beta": 70.65, "gamma": 77.32}, "sites": [["Ca", "2i", 0.0652, 0.4325, 0.1678], ["Ca", "2i", 0.2436, 0.2746, 0.4924], ["Ca", "2i", 0.2821, 0.8932, 0.8681], ["Ge", "2i", 0.1505, 0.9091, 0.2162], ["Ge", "2i", 0.2781, 0.7748, 0.4965], ["Ge", "2i", 0.4786, 0.4427, 0.8093], ["O", "2i", 0.0288, 0.2451, 0.7408], ["O", "2i", 0.0905, 0.1015, 0.0964], ["O", "2i", 0.0947, 0.6247, 0.5651], ["O", "2i", 0.1984, 0.9793, 0.3776], ["O", "2i", 0.2246, 0.5455, 0.9171], ["O", "2i", 0.3617, 0.8837, 0.6165], ["O", "2i", 0.3737, 0.3717, 0.2286], ["O", "2i", 0.4096, 0.7788, 0.104], ["O", "2i", 0.4803, 0.358, 0.634]], "relaxed_in": "r²SCAN", "starting_structure": "a calculated one from the Alexandria database"}, "values": {"host_band_gap_eV": 5.22, "stable_charges": [1, 0, -2], "transition_levels": [{"charges": "+1/0", "above_valence_band_eV": 1.28, "below_conduction_band_eV": 3.95}, {"charges": "0/-2", "above_valence_band_eV": 2.92, "below_conduction_band_eV": 2.3}]}, "ground_state": {"method": "r²SCAN", "program": "our DFT code", "energy_above_hull_meV_per_atom": 21, "magnetic_order": "none"}, "notes_on_the_results": {"notes": ["VASP then ran HSE06 on five of the defect's structures and on the perfect cell, with the atoms held. Those are the states that were stable in r²SCAN or might become so, and the hybrid hasn't tested any other charge. The valence-band top is the perfect cell's highest level, moved by r²SCAN's step from its k-point to the true top, and the gap of 5.2 eV is HSE06's by our DFT code.", "As the Fermi level rises through the gap, the defect's charge goes from +1 to 0, then −2. (+1/0) lies 1.28 eV above the valence-band top and 3.95 eV below the conduction-band bottom. (0/−2) lies 2.92 eV above the valence-band top and 2.30 eV below the conduction-band bottom. It takes more than one electron at once (negative U), and there the charge −1 lies 0.68 eV higher.", "Counting from the valence-band top, the study from r²SCAN's energies, in the same gap, has (+1/0) at 1.28 eV; (0/−2) at 2.77 eV.", "At a charge of −2, it has 3 Ge at 1.94 to 2.02 Å and 3 Ca at 2.52 to 2.79 Å. At a charge of 0, it has 1 O at 1.47 Å. At a charge of +1, with one unpaired electron and 67% of the atoms' spin on one O, it has 1 O at 1.37 Å.", "At a charge of +1, HSE06 leaves a force of 1.7 eV/Å, net of any in the perfect cell, on an atom, so that state might gain up to some tenths of an eV by relaxing.", "HSE06 often makes so wide a gap too narrow, by a few tenths of an eV or, in the widest, by over 2 eV, so levels may lie further from one edge or both than is given, and one just inside the true gap may be missed.", "The remaining notes are on the crystal's structure and ground state.", "The crystal lies 21 meV per atom above another structure of this formula, one from the Materials Project in space group I4_1/a."], "on_the_method": {"known_error": "This sort of defect wasn't checked systematically, but donors' levels deeper than 0.1 eV were 0.3 eV from measured ones on average, and anion vacancies' 0.5 eV."}}, "run_times": {"this_property": ["Our DFT code, r²SCAN single point (30 atoms, 24 k-points): 34 s on 4 vCPUs (Intel Xeon).", "Our DFT code, HSE06 single point with band energies (30 atoms, 18 k-points, bands at 3 k-points): 4.2 min on 16 vCPUs (Intel Xeon).", "Our DFT code, r²SCAN single point with band energies (30 atoms, 60 k-points, bands at 4 k-points): 9 s on 16 vCPUs (AMD EPYC).", "Our DFT code, r²SCAN DFPT Γ-point phonons, permittivity and Born charges with their ground state (30 atoms, 24 k-points, further k-points of its own for the field's response): 79 s on 16 vCPUs (AMD EPYC).", "pydefect, finite-size charge corrections, 19 runs: 2 to 3 s each on 4 vCPUs, summing to 43 s.", "Its runs, timed or not, include those on the perfect crystal, and the semilocal search for the defect's structures."]}}